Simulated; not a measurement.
{"formula": "Hf2ZrCu9", "space_group": "R-3m", "property": "orbital make-up of the electronic states", "method": {"name": "r²SCAN, with Löwdin's projections of the states", "program": "our DFT code", "known_error": "In our tests on 61 crystals, our DFT code and VASP agreed within 0.05 eV on a centre and 1 point on a share nine times in ten, but another choice of orbitals often changes a share by 10 to 60% of itself, and typically moves a centre by 0.1 eV, or by 0.3 for an early metal's d and 0.7 for a metal's p."}, "notes": ["Our DFT code projects the states on free atoms' orbitals, made orthogonal by Löwdin's method, and our own script averages over energy, so counts and shares are approximate.", "A shell's centre is the mean energy of the middle 80% of its filled states, over all its element's atoms, and its marks are the means around their 10% and 90% points. Its count includes its share of the bonds, so a formally empty shell has one too.", "Energies are from the Fermi level, and states are counted down to −12 eV, or −17 for Hf 5d and Zr 4d. A shell may have gaps between its marks, so its centre is a mean and needn't be a level. Weight in a distant band can pull a mark far out, and the centre too.", "Densities of states are of both spins, and are converged to about 5%, except beside narrow peaks and in dips. Those at the Fermi level are averaged over about 0.1 eV, so beside a steep edge they take in its tail.", "The rest of the states lies in shells that aren't named, such as most elements' outer s, or in no orbital, as between the atoms. Most metals' empty p shells aren't projected on, so their neighbours' counts and shares take in part of that weight.", "These states are calculated without spin–orbit coupling, which would split Hf 5d.", "The remaining notes are on the crystal's structure and ground state.", "r²SCAN can give a metal moments that are too large, or that the real one lacks, and can choose the wrong order."], "caution": "The crystal's structure or ground state is in some doubt; see the notes after the results.", "structure": {"cell": {"a": 4.917, "c": 24.149}, "sites": [["Hf", "6c", 0, 0, 0.1382], ["Zr", "3a", 0, 0, 0], ["Cu", "3b", 0, 0, 0.5], ["Cu", "6c", 0, 0, 0.3331], ["Cu", "18h", 0.1653, 0.8347, 0.2495]], "relaxed_in": "r²SCAN", "starting_structure": "a calculated one from the Alexandria database"}, "values": {"filled_shells": {"Hf 5d": {"electrons_per_atom": 3.2, "centre_eV": -2.45, "lower_mark_eV": -5.4, "upper_mark_eV": -0.2}, "Zr 4d": {"electrons_per_atom": 3.2, "centre_eV": -2.1, "lower_mark_eV": -5.3, "upper_mark_eV": -0.2}, "Cu 3d": {"electrons_per_atom": 9.7, "centre_eV": -3.37, "lower_mark_eV": -4.6, "upper_mark_eV": -2.1}}, "states_at_the_fermi_level_per_eV_per_atom": 0.7, "mean_states_per_eV_per_atom_in_ranges_from_the_fermi_level": {"−1.5 to 0 eV": 0.56, "−0.3 to 0 eV": 0.79, "0 to 0.3 eV": 0.73, "0 to 1.5 eV": 0.6}, "shares_at_the_fermi_level_percent": {"Hf 5d": 38, "Cu 3d": 20, "Zr 4d": 17, "the rest": 26}, "states_at_the_fermi_level_per_eV_per_atom_of_its_element": {"Hf 5d": 1.57, "Zr 4d": 1.39, "Cu 3d": 0.19}}, "ground_state": {"method": "r²SCAN", "program": "our DFT code", "energy_above_hull_meV_per_atom": 75, "magnetic_order": "ferromagnetic", "kind_of_order_is_decided_in_this_method": false}, "notes_on_the_results": {"notes": ["Within 1.5 eV of the Fermi level the density of states, per eV and atom and averaged over about 0.1 eV, is highest (0.86) at −0.25 eV. It stays above half of that from −1.23 to +1.18 eV. Within 1.5 eV of the Fermi level it is lowest (0.26) at the upper end of that range.", "The remaining notes are on the crystal's structure and ground state.", "The magnetic order is undecided, since the lowest states are too close to rank with confidence."]}, "run_times": {"this_property": ["Our DFT code, r²SCAN single point with density of states, 2 runs (12 atoms, 16×16×16 k-mesh for the density of states, spin-polarised): 2.6 min (9×9×9 k-mesh) and 6.6 min (13×13×13 k-mesh) on 16 vCPUs (Intel Xeon)."]}}